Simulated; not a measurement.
{"formula": "Sc4ZrNi5", "space_group": "P4/mmm", "property": "plasma frequency and Fermi velocity", "method": {"name": "r²SCAN", "program": "The DFT code and BoltzTraP2 26.3.1", "known_error": "In our tests on 28 metals, its plasma frequencies missed the measured ones by 13% in the median and were mostly too high, most of all in the magnets Fe and FeSn, at 1.7 and 2.6 times the measured."}, "notes": ["BoltzTraP2 interpolated the bands from 330 irreducible k-points. The sums over the Fermi surface are at 300 K, without spin–orbit coupling. The plasma frequency is Drude's, unscreened. All electrons are taken to have one mean free path λ, which isn't calculated. Correlations that make electrons heavier are left out."], "structure": {"cell": {"a": 3.162, "c": 15.798}, "sites": [["Sc", "2g", 0, 0, 0.2037], ["Sc", "2g", 0, 0, 0.401], ["Zr", "1a", 0, 0, 0], ["Ni", "1d", 0.5, 0.5, 0.5], ["Ni", "2h", 0.5, 0.5, 0.0964], ["Ni", "2h", 0.5, 0.5, 0.3017]], "relaxed_in": "r²SCAN", "starting_structure": "a calculated one from the Alexandria database"}, "values": {"plasma_frequency_eV": 5.41, "rms_fermi_velocity_1e5_m_per_s": 4.97, "resistivity_times_mean_free_path_1e-16_ohm_m2": 8.72, "lowest_plasma_frequency_eV": 5.21, "highest_plasma_frequency_eV": 5.51, "resistivity_times_mean_free_path_along_best_axis_1e-16_ohm_m2": 8.19, "resistivity_times_mean_free_path_along_worst_axis_1e-16_ohm_m2": 10.0}, "ground_state": {"method": "r²SCAN", "program": "dft", "energy_above_hull_meV_per_atom": 28, "magnetic_order": "none"}, "notes_on_the_results": {"notes": ["The plasma frequency is 5.51 eV in the ab plane and 5.21 along c, with a root mean square of 5.41. On their own k-mesh, these sums have 0.71 states per eV and atom at the Fermi level.", "The resistivity times λ is 8.19 × 10⁻¹⁶ Ω m² in the ab plane and 10.0 along c, with a harmonic mean of 8.72."]}, "run_times": {"this_property": ["r²SCAN single point with band energies (10 atoms, 324 k-points, bands at 63 k-points): 19 s on 4 vCPUs (AMD EPYC).", "r²SCAN single point with band energies, 4 runs (10 atoms, 324 k-points): from 10 s (bands at 144 k-points) to 18 s (bands at 320 k-points) on 16 vCPUs (AMD EPYC), summing to 58 s.", "BoltzTraP2, band interpolation and Boltzmann transport, 3 runs (10 atoms, 10 bands): from 10 s (63 irreducible k-points) to 10 s (330 irreducible k-points) on 4 vCPUs (AMD EPYC), summing to 30 s.", "Together these used 19 vCPU-minutes."]}}